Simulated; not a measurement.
{"formula": "EuCuO2", "space_group": "R-3m", "property": "magnetic ground state among collinear orders", "method": {"name": "r²SCAN", "program": "dft", "known_error": "On compounds whose moments are Eu's in our tests, it told rightly whether a magnet has a net moment or is an antiferromagnet in 40 of 65, gave a net moment to 25 of the 51 antiferromagnets, and gave moments to all 6 that have no magnetic order. Its competing phases and elements may have used one too. Put on one zero, their energies agreed within 0.13 meV per atom in nine of ten, but about one magnetic run in fifty ended in another state."}, "notes": ["The moments are spins alone, and a site's is that within a sphere whose radius is about 0.4 of its atom's shortest bond.", "The polarisation is averaged over about 0.1 eV.", "r²SCAN can make the volume of a compound of divalent Eu 5% too small. It also binds trivalent Eu too weakly, by about 0.6 eV for each Eu atom beyond its usual error, in our test against measurement.", "r²SCAN can choose the wrong magnetic order in a metal."], "caution": "Some of these results are doubtful; see the notes after them.", "structure": {"cell": {"a": 3.667, "c": 16.865}, "sites": [["Eu", "3a", 0, 0, 0], ["Cu", "3b", 0, 0, 0.5], ["O", "6c", 0, 0, 0.394]], "relaxed_in": "r²SCAN", "starting_structure": "a measured one from the Crystallography Open Database"}, "values": {"magnetic_order": "ferromagnetic", "kind_of_order_is_decided_in_this_method": false, "net_moment_μB_per_formula_unit": 6.0, "magnetisation_T": 1.07, "site_moments_μB": {"Eu": 6.06, "Cu": -0.09, "O": -0.08}, "spin_polarisation_at_fermi_level_percent": 100, "whole_band_gap_of_the_insulating_spin_eV": 3.39, "list_of_orders": [{"order": "parallel spins", "energy_meV_per_magnetic_atom": 0}, {"order": "spins opposed in none of the Eu–Eu pairs at 3.67 Å, all at 6.01 Å and none at 6.35 Å", "energy_meV_per_magnetic_atom": 2.2}, {"order": "spins opposed in 2/3 of the Eu–Eu pairs at 3.67 Å, 2/3 at 6.01 Å and 2/3 at 6.35 Å", "energy_meV_per_magnetic_atom": 3.5}, {"order": "spins opposed in 2/3 of the Eu–Eu pairs at 3.67 Å, 2/3 at 6.01 Å and 1/3 at 6.35 Å", "energy_meV_per_magnetic_atom": 4.2}]}, "ground_state": {"method": "r²SCAN", "program": "dft", "energy_above_hull_meV_per_atom": 0}, "notes_on_the_results": {"notes": ["By their coarse meshes of k-points, the list's energies can be several meV off.", "Its Eu has a moment of about 6 μB, which marks it as trivalent, or nearly so. The real trivalent ion has no moment in its ground state, since its orbital moment, which is left out here, cancels its spin. r²SCAN also puts its one empty majority-spin 4f level at or just above the Fermi level, which closes any real gap or makes it far too narrow.", "The magnetic order is undecided, since the lowest states are too close to rank with confidence. One of them has opposed spins and no net moment, and the values are for another.", "This is the lowest state found from ten collinear starts. The list's distances and energies, per Eu, are from rougher runs with fewer k-points, on the structure relaxed from parallel spins. With the full k-points, and relaxed only where that promised a gain, the best other state lies 2.3 meV per Eu higher. The list leaves out further states, from +4.9 up.", "It is a half-metal, with its gap in the minority spin. r²SCAN puts europium's filled 4f states too high, which often closes a gap, and then makes its magnetic order and spin polarisation unreliable. In that functional the crystal's electrons nearly fill whole bands, so the real one may well be a semiconductor."]}}